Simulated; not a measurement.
{"reaction": "[Sr(H₂O)₉]²⁺ + C₂H₃O₂⁻ ⇌ [Sr(C₂H₃O₂)(H₂O)₈]⁺ + H₂O", "what": "Binding of C₂H₃O₂⁻, to give Sr(II) with 1 × acetate, at a net charge of +1", "ligand": {"name": "acetate", "as_a_neutral_molecule": "C₂H₄O₂", "SMILES_without_its_movable_protons,_and_with_its_donors_numbered": "[O-:1]C(C)=[O:2]"}, "about": "An equilibrium in water at 25 °C and infinite dilution, of the sort that decides what wet etches, cleans and polishes dissolve and keep in solution. A complex here has one central atom, and is given in its lowest form found, with whatever number of bound waters that has. Ions and ligands are crossed to fill series, so many of these species would really precipitate, polymerise or react further, or form too slowly to be seen, and none of that is considered.", "series": ["Binding of C₂H₃O₂⁻, to give M(II) with 1 × acetate, at a net charge of +1", "Binding of L, with a charge of −1, to give Sr(II) with 1 × L, at a net charge of +1", "Binding of C₂H₃O₂⁻, to give Sr(II) with n × acetate, at a net charge of +2 − n"], "method": {"solvent": "There are two models of the water, both inside a continuum. The fuller one gives each solute 12 explicit outer waters, beyond any that are bound to its centre. The other has no outer waters. The continuum has no hydrogen bonds, and hydrates small or highly charged ions too weakly, so without outer waters a reaction that neutralises charge is often too favourable by many powers of ten.", "structures": "The learned potential OrbMol-v2, with a cheap continuum and corrections from DFT, searched the number of bound waters, the donors, the protons' places, the shape and the conformation. The lowest forms were then relaxed in B3LYP-D4 by PySCF, in C-PCM water with SMD's radii, with def2-SVP on H to F, def2-TZVP on heavier atoms (less the main groups' f functions), and diffuse functions on N, chalcogens and halogens. They were ranked by their free energy in ωB97M-V, the main method, less 8 kJ/mol for each bound water, which is our estimate of its gain from outer waters. The lowest was given outer waters, as were any close second and any likely form with one or two more bound waters, which may last only among outer ones. The lowest of those was then taken, by that method and the potential's vibrations, or by DFT's own where those were in doubt. It's used in every method. The model with no outer waters uses the form from which that cluster was begun, which needn't be its own lowest. Except under its clusters, a species is described below as it is with no outer waters.", "outer_waters": "The learned potential searched about 250 arrangements of the outer waters on that form, and B3LYP-D4 relaxed the whole of the likeliest cluster in which the solute keeps its protons and ligands. Its vibrations are from one-sided differences of DFT's forces, less the potential's estimate of their anharmonic error. A solute X has the chemical potential of X(H₂O)₁₂, less that of (H₂O)₁₂ at a twelfth of the liquid's concentration. One minimum so stands for the liquid's many arrangements. Bound waters may come off as it relaxes, which leaves more than 12 outer ones, and those further ones are subtracted at water's own chemical potential. The solute's conformation isn't searched again among the waters, so it may keep an inner hydrogen bond that they would really open. A free ligand, or an ion with only water's ligands, usually has the mean of two or three independent searches. Any CCSD(T) value with outer waters is ωB97M-V's, plus what CCSD(T) changes in the reaction without them, in which each proton is for this counted as H₃O⁺ less H₂O. There is none if a species has another form among the waters.", "free_energies": "All methods share the terms for nuclear motion: a rigid rotor with B3LYP-D4's unscaled harmonic vibrations, from differences of its forces, with Grimme's free-rotor entropy for modes under about 100 cm⁻¹. Small imaginary wavenumbers, which waters' nearly free turns often give, count as real. The terms include the spin's multiplicity and the symmetry number, which for a complex and its clusters is that of its donors on the nearest ideal polyhedron, halved if it's chiral and its ligand isn't. A linear complex has the whole molecule's, if that is larger. Other forms, conformers and orbital degeneracy aren't counted. Solutes are at 1 mol/L, and water is the pure liquid.", "energies": "Final energies are single points by PySCF, in the def2-TZVPD basis with density fitting, in SMD's continuum of water at 25 °C, with SMD18's radii for Br and I and at least 2 Å for each metal. Elements past Kr have def2's scalar-relativistic core potentials, and there is no other relativity, no spin–orbit coupling and no counterpoise correction. The second continuum is C-PCM, with 1.2 times the van der Waals radii (1.32 Å for H, and at least 2.4 Å for metals) and no surface tensions. The values in a vacuum are on the same structures. There most ions with two or more negative charges don't bind their last electrons, which only the basis holds in.", "water": "With outer waters, a water molecule's chemical potential is the step from (H₂O)₁₂ to (H₂O)₁₃, by the means of about 16 searches of each. Without them, it's that of one molecule in the continuum, at 55.34 mol/L.", "properties": "Charges, spins and Wiberg's bond orders are of ωB97M-V's orbitals in SMD, in intrinsic atomic orbitals that are built on the free atoms' Hartree–Fock orbitals. The frontier levels are that calculation's too, where the lowest empty one is often a diffuse state, and the dipole is about the centre of mass.", "tests": "Of 464 species that were searched again with twice the starts, 13 came out over 14 kJ/mol lower with outer waters, which is 2.5 powers of ten in a constant, and 13 as much higher. The largest fall was 25 kJ/mol. Of 925 searches of outer waters on ions that had several, 1 ended over 25 kJ/mol above their middle one, or the lower of two. Such a stray is left out, but wouldn't be noticed in a complex with a ligand, which nearly always has only one. In 189 reactions with no outer waters, ωB97M-V/def2-QZVPPD was 2.9 kJ/mol from the main method on average (4.2% of their free energies' mean size). In 189 reactions with no outer waters, ωB97M-V by Psi4 was 0.9 kJ/mol from the main method on average (1.3% of their free energies' mean size).", "runs": "The runs below include those on rival forms, whose warnings needn't apply to the forms that are used."}, "results": [{"model": "with 12 outer waters", "equation": "[Sr(H₂O)₉]²⁺ + C₂H₃O₂⁻ ⇌ [Sr(C₂H₃O₂)(H₂O)₈]⁺ + H₂O", "known_error": "Against 553 binding constants that were measured, or follow from measured constants, ωB97M-V's values with 12 outer waters were 2.5 powers of ten off on average (50% of their mean size), with a mean error of +1.8. The other methods' average misses were: PBE0-D3(BJ) 3.3, r²SCAN-D4 2.9, CCSD(T) 2.5 (on 131). Between like-charged cases that differ only in the ion or the ligand, the 2741 changes were off by 67% of their measured mean size, and 92% of the 1754 of a power of ten or more had the right sign. Within one oxidation state, the 2708 changes were off by 67% of their measured mean size, and 92% of the 1736 of a power of ten or more had the right sign. The check of ωB97M-V, whose marks were 2 powers of ten, 50% and 85%, was missed. For the 270 with a ligand that we class, like this one, as binding by one donor, the mean error was +0.3, with a standard deviation of 1.9. For the 137 with this case's charges, the mean error was +1.3, with a standard deviation of 2.0. For the 11 with this ion, the mean error was +0.3, with a standard deviation of 3.9. For the 17 with this ligand, the mean error was +0.6, with a standard deviation of 1.3.", "scatter": "Independent searches of one solute's outer waters scatter by about 6 kJ/mol, which here is a standard deviation of about 1.4 in the value.", "log₁₀ K of binding": {"ωB97M-V": 1.2, "PBE0-D3(BJ)": 1.2, "r²SCAN-D4": 1.0}, "agreement": "The 3 methods agree in sign, and span 0.2, or 17% of ωB97M-V's value. They share the structures and the model of the water, whose errors aren't in that spread."}, {"model": "with no outer waters", "equation": "[Sr(H₂O)₉]²⁺ + C₂H₃O₂⁻ ⇌ [Sr(C₂H₃O₂)(H₂O)₈]⁺ + H₂O", "known_error": "Against 553 binding constants that were measured, or follow from measured constants, ωB97M-V's values with no outer waters were 9.3 powers of ten off on average (185% of their mean size), with a mean error of +9.3. The other methods' average misses were: PBE0-D3(BJ) 10.0, r²SCAN-D4 10.1, LC-ωPBE-D3(BJ) 10.4, CCSD(T) 9.1 (on 188). Between like-charged cases that differ only in the ion or the ligand, the 2741 changes were off by 121% of their measured mean size, and 93% of the 1754 of a power of ten or more had the right sign. Within one oxidation state, the 2708 changes were off by 120% of their measured mean size, and 93% of the 1736 of a power of ten or more had the right sign. The check of ωB97M-V, whose marks were 2 powers of ten, 50% and 85%, was missed. For the 270 with a ligand that we class, like this one, as binding by one donor, the mean error was +6.9, with a standard deviation of 5.1. For the 137 with this case's charges, the mean error was +7.7, with a standard deviation of 4.2. For the 11 with this ion, the mean error was +4.6, with a standard deviation of 4.9. For the 17 with this ligand, the mean error was +5.8, with a standard deviation of 2.4.", "log₁₀ K of binding": {"ωB97M-V": 2.5, "PBE0-D3(BJ)": 3.0, "r²SCAN-D4": 3.3, "LC-ωPBE-D3(BJ)": 2.1}, "agreement": "The 4 methods agree in sign, and span 1.2, or 48% of ωB97M-V's value. They share the structures and the model of the water, whose errors aren't in that spread.", "in_another_continuum": {"ωB97M-V in C-PCM": 6.1}}], "free_energy's_parts_kJ_per_mol": {"ωB97M-V energy in a vacuum": -802.4, "ωB97M-V SMD solvation": 749.9, "B3LYP-D4 nuclear motion, with spin and symmetry": 38.0, "total with no outer waters": -14.5, "ωB97M-V change to the model with outer waters": 7.8, "total with 12 outer waters": -6.7}, "species": [{"species": "[Sr(H₂O)₉]²⁺", "spin": "singlet", "coordination_number": 9, "shape": "tricapped trigonal prismatic", "bonds_to_the_centre": [{"donor": "H₂O", "B3LYP-D4_lengths_Å": [2.649, 2.651, 2.651, 2.652, 2.655, 2.657, 2.689, 2.695, 2.705], "ωB97M-V_bond_orders": [0.05, 0.05, 0.05, 0.05, 0.05, 0.05, 0.04, 0.04, 0.04]}], "ωB97M-V_charges_e": {"Sr": 1.78, "H₂O, on average": 0.02}, "most_positive_proton": {"on": "O", "ωB97M-V_charge_e": 0.421, "B3LYP-D4_bond_length_Å": 0.969}, "ωB97M-V_levels_eV": {"highest filled": -11.911, "lowest empty": 0.243}, "ωB97M-V_dipole_D": 2.16, "ωB97M-V_SMD_solvation_energy_kJ_per_mol": -810.6, "B3LYP-D4_zero_point_energy_kJ_per_mol": 547.8, "B3LYP-D4_symmetric_stretch_of_the_bonds_to_the_centre_cm⁻¹": 219, "symmetry_number": 6, "searched": {"relaxations by the learned potential": 264, "constitutions ranked by DFT": 10, "forms that DFT began to relax": 6}, "other_forms": [{"form": "[Sr(H₂O)₈]²⁺", "spin": "singlet", "shape": "square antiprismatic", "donors": {"H₂O": 8}, "free_energy_above_it_with_no_outer_waters_kJ_per_mol": {"ωB97M-V": 1.1, "PBE0-D3(BJ)": -2.7, "r²SCAN-D4": 2.9, "LC-ωPBE-D3(BJ)": -4.3}}, {"form": "[Sr(H₂O)₇]²⁺", "spin": "singlet", "shape": "capped trigonal prismatic", "donors": {"H₂O": 7}, "free_energy_above_it_with_no_outer_waters_kJ_per_mol": {"ωB97M-V": 0.8, "PBE0-D3(BJ)": -6.0, "r²SCAN-D4": 3.9, "LC-ωPBE-D3(BJ)": -8.9}}], "forms_compared_with_outer_waters": {"about": "Each is from its own search, and as DFT left it. Their free energies are by ωB97M-V and the learned potential's vibrations, and are unsure by about 10 kJ/mol. ", "forms": [{"form": "[Sr(H₂O)₉]²⁺", "spin": "singlet", "shape": "capped square antiprismatic", "donors": {"H₂O": 9}, "free_energy_kJ_per_mol": 0}, {"form": "[Sr(H₂O)₇]²⁺", "spin": "singlet", "shape": "capped trigonal prismatic", "donors": {"H₂O": 7}, "free_energy_kJ_per_mol": 7}]}, "its_clusters_with_outer_waters": [{"hydrogen_bonds_given_to_the_outer_waters": 16, "hydrogen_bonds_taken_from_them": 8, "ωB97M-V_charge_on_them_e": 0.35, "B3LYP-D4_bonds_to_the_centre_Å": {"H₂O": [2.667, 2.672, 2.692, 2.709, 2.725, 2.726, 2.738, 2.742, 2.793]}, "ωB97M-V_chemical_potential_less_that_with_no_outer_waters_kJ_per_mol": 20.3}, {"hydrogen_bonds_given_to_the_outer_waters": 15, "hydrogen_bonds_taken_from_them": 6, "ωB97M-V_charge_on_them_e": 0.44, "B3LYP-D4_bonds_to_the_centre_Å": {"H₂O": [2.648, 2.669, 2.695, 2.701, 2.701, 2.717, 2.749, 2.789, 2.792]}, "ωB97M-V_chemical_potential_less_that_with_no_outer_waters_kJ_per_mol": 24.8}]}, {"species": "C₂H₃O₂⁻", "spin": "singlet", "ωB97M-V_most_negative_donor's_charge_e": -0.8, "ωB97M-V_levels_eV": {"highest filled": -9.431, "lowest empty": 1.207}, "ωB97M-V_dipole_D": 5.56, "ωB97M-V_SMD_solvation_energy_kJ_per_mol": -301.2, "B3LYP-D4_zero_point_energy_kJ_per_mol": 126.5, "symmetry_number": 1, "searched": {"relaxations by the learned potential": 132, "constitutions ranked by DFT": 1, "forms that DFT began to relax": 1}, "its_clusters_with_outer_waters": [{"hydrogen_bonds_given_to_the_outer_waters": 0, "hydrogen_bonds_taken_from_them": 5, "ωB97M-V_charge_on_them_e": -0.38, "ωB97M-V_chemical_potential_less_that_with_no_outer_waters_kJ_per_mol": -10.3}, {"hydrogen_bonds_given_to_the_outer_waters": 0, "hydrogen_bonds_taken_from_them": 6, "ωB97M-V_charge_on_them_e": -0.39, "ωB97M-V_chemical_potential_less_that_with_no_outer_waters_kJ_per_mol": -15.6}, {"hydrogen_bonds_given_to_the_outer_waters": 0, "hydrogen_bonds_taken_from_them": 5, "ωB97M-V_charge_on_them_e": -0.39, "ωB97M-V_chemical_potential_less_that_with_no_outer_waters_kJ_per_mol": -14.6}]}, {"species": "[Sr(C₂H₃O₂)(H₂O)₈]⁺", "spin": "singlet", "coordination_number": 9, "shape": "capped square antiprismatic", "bonds_to_the_centre": [{"donor": "carboxyl O of C₂H₃O₂", "B3LYP-D4_lengths_Å": [2.62], "ωB97M-V_bond_orders": [0.06]}, {"donor": "H₂O", "B3LYP-D4_lengths_Å": [2.626, 2.642, 2.65, 2.658, 2.667, 2.689, 2.778, 2.786], "ωB97M-V_bond_orders": [0.05, 0.05, 0.05, 0.05, 0.05, 0.04, 0.04, 0.04]}], "ωB97M-V_charges_e": {"Sr": 1.78, "C₂H₃O₂": -0.79, "H₂O, on average": 0.0}, "most_positive_proton": {"on": "O", "ωB97M-V_charge_e": 0.422, "B3LYP-D4_bond_length_Å": 0.97}, "ωB97M-V_levels_eV": {"highest filled": -10.148, "lowest empty": 0.35}, "ωB97M-V_dipole_D": 12.76, "ωB97M-V_SMD_solvation_energy_kJ_per_mol": -331.1, "B3LYP-D4_zero_point_energy_kJ_per_mol": 627.2, "symmetry_number": 1, "searched": {"relaxations by the learned potential": 528, "constitutions ranked by DFT": 59, "forms that DFT began to relax": 10}, "other_forms": [{"form": "[Sr(C₂H₃O₂)(H₂O)₇]⁺", "spin": "singlet", "shape": "dodecahedral", "donors": {"carboxyl O of C₂H₃O₂": 1, "H₂O": 7}, "free_energy_above_it_with_no_outer_waters_kJ_per_mol": {"ωB97M-V": -4.8, "PBE0-D3(BJ)": -8.5, "r²SCAN-D4": -3.2, "LC-ωPBE-D3(BJ)": -11.1}}, {"form": "[Sr(C₂H₃O₂)(H₂O)₆]⁺", "spin": "singlet", "shape": "dodecahedral", "donors": {"carboxyl O of C₂H₃O₂": 2, "H₂O": 6}, "free_energy_above_it_with_no_outer_waters_kJ_per_mol": {"ωB97M-V": -12.0, "PBE0-D3(BJ)": -11.2, "r²SCAN-D4": -5.3, "LC-ωPBE-D3(BJ)": -19.3}}], "B3LYP-D4_harmonic_wavenumbers_cm⁻¹": "26i 16 31 41 43 54 58 67 67 70 75 85 86 89 94 100 102 105 107 122 140 140 159 164 165 173 177 182 187 190 205 209 212 222 223 249 255 264 268 278 323 335 340 350 354 383 443 459 476 547 619 623 634 658 812 950 1017 1048 1342 1402 1426 1456 1538 1561 1571 1574 1574 1575 1578 1597 1612 3041 3121 3158 3404 3446 3588 3661 3770 3771 3771 3772 3818 3823 3824 3827 3849 3849 3850 3850", "B3LYP-D4_atoms_Å": "Sr 0.000 0.000 0.000; O 2.397 -0.782 0.710; C 3.326 -1.371 0.084; C 4.614 -1.704 0.807; O 3.226 -1.701 -1.140; H 4.592 -1.378 1.854; H 4.789 -2.791 0.762; H 5.456 -1.221 0.286; O 1.634 0.371 -2.075; O -1.985 1.089 1.330; O 1.134 2.317 0.571; O -2.219 -0.952 -1.091; O -0.715 -2.257 1.274; O 0.820 0.217 2.646; O -1.018 1.822 -1.646; O 0.569 -2.462 -1.173; H 2.281 -0.360 -1.928; H 1.314 0.250 -2.981; H -2.882 0.733 1.240; H -1.889 1.289 2.274; H 1.232 2.510 1.516; H 0.780 3.132 0.182; H -2.382 -1.907 -1.138; H -2.517 -0.606 -1.946; H -0.277 -2.812 0.601; H -0.289 -2.488 2.113; H 0.439 -0.386 3.301; H 1.642 -0.220 2.343; H -1.959 2.055 -1.622; H -0.791 1.803 -2.588; H 1.539 -2.344 -1.302; H 0.212 -2.687 -2.045", "forms_compared_with_outer_waters": {"about": "Each is from its own search, and as DFT left it. Their free energies are by ωB97M-V and the learned potential's vibrations, and are unsure by about 10 kJ/mol. ", "forms": [{"form": "[Sr(C₂H₃O₂)(H₂O)₈]⁺", "spin": "singlet", "shape": "capped square antiprismatic", "donors": {"carboxyl O of C₂H₃O₂": 1, "H₂O": 8}, "free_energy_kJ_per_mol": 0}, {"form": "[Sr(C₂H₃O₂)(H₂O)₆]⁺", "spin": "singlet", "shape": "dodecahedral", "donors": {"carboxyl O of C₂H₃O₂": 2, "H₂O": 6}, "free_energy_kJ_per_mol": 16}]}, "its_clusters_with_outer_waters": [{"hydrogen_bonds_given_to_the_outer_waters": 13, "hydrogen_bonds_taken_from_them": 5, "ωB97M-V_charge_on_them_e": 0.35, "B3LYP-D4_bonds_to_the_centre_Å": {"carboxyl O of C₂H₃O₂": [2.707], "H₂O": [2.623, 2.658, 2.671, 2.687, 2.694, 2.745, 2.765, 2.84]}, "ωB97M-V_chemical_potential_less_that_with_no_outer_waters_kJ_per_mol": 7.8}], "the_first_cluster's_B3LYP-D4_atoms_Å": "Sr 0.000 0.000 0.000; O 2.663 -0.110 0.473; C 3.599 -0.696 -0.150; C 4.987 -0.678 0.458; O 3.414 -1.316 -1.242; H 5.211 0.312 0.882; H 5.011 -1.404 1.288; H 5.753 -0.959 -0.276; O 1.383 0.286 -2.268; O -2.133 0.912 1.354; O 0.762 2.183 1.311; O -1.914 -0.721 -1.753; O -1.469 -2.284 0.833; O 0.512 -0.829 2.435; O -0.828 2.199 -1.458; O 0.921 -2.475 -0.748; H 2.150 -0.302 -2.087; H 1.033 -0.005 -3.136; H -2.856 0.334 1.688; H -1.817 1.414 2.143; H 0.197 2.383 2.084; H 0.801 2.997 0.766; H -2.776 -1.009 -1.387; H -2.093 -0.078 -2.473; H -0.758 -2.905 0.610; H -1.542 -2.281 1.812; H -0.216 -1.049 3.042; H 1.217 -0.378 2.943; H -1.680 2.529 -1.085; H -1.054 1.920 -2.372; H 1.836 -2.219 -1.002; H 0.478 -2.719 -1.588; O 0.218 -0.671 -4.643; H 0.658 -0.857 -5.485; H -0.059 -1.541 -4.265; O -4.148 -0.776 2.244; H -4.303 -1.232 1.383; H -5.003 -0.420 2.528; O -3.914 -1.953 -0.216; H -3.050 -2.292 0.131; H -4.400 -2.729 -0.534; O -0.640 -2.722 -3.062; H -1.202 -3.470 -3.313; H -1.230 -2.076 -2.594; O -1.704 1.078 -3.841; H -2.311 1.430 -4.508; H -1.051 0.513 -4.318; O -3.156 2.915 -0.163; H -2.904 2.165 0.434; H -3.950 2.613 -0.629; O -1.210 0.302 5.312; H -0.354 0.050 5.691; H -1.476 -0.467 4.753; O -1.938 -1.750 3.582; H -2.105 -2.565 4.113; H -2.812 -1.445 3.246; O 2.893 0.459 3.109; H 2.723 1.406 3.224; H 2.906 0.325 2.123; O 0.926 4.117 -0.697; H 0.455 4.960 -0.628; H 0.283 3.496 -1.122; O -1.037 2.287 3.467; H -1.508 3.062 3.806; H -1.057 1.612 4.195; O -2.263 -4.009 5.109; H -3.025 -3.969 5.710; H -2.411 -4.811 4.584"}], "run_times": ["a search by a learned potential (OrbMol-v2, with a cheap continuum), with single points by B3LYP-D4 in C-PCM water in PySCF, 4 runs (3 to 32 atoms): 18 to 741 s each on 8 vCPUs (AMD EPYC, Intel Xeon).", "relaxation of the likeliest forms by B3LYP-D4 in C-PCM water, in PySCF, 2 runs (28 to 29 atoms): 233 to 1,068 s each on 8 vCPUs (AMD EPYC).", "a search by a learned potential (OrbMol-v2, with a cheap continuum), with single points and forces by B3LYP-D4 in C-PCM water in PySCF, 3 runs (28 to 32 atoms): 364 to 1,078 s each on 8 vCPUs (AMD EPYC, Intel Xeon).", "relaxation of the likeliest forms by B3LYP-D4 in C-PCM water, in PySCF, 2 runs (3 to 7 atoms): 17 to 29 s each on 4 vCPUs (AMD EPYC).", "vibrations by B3LYP-D4 in C-PCM water, in PySCF, 2 runs (3 to 7 atoms): 5 to 31 s each on 4 vCPUs (AMD EPYC).", "def2-TZVPD single points in PySCF, in four functionals in SMD water, and in ωB97M-V also in C-PCM and a vacuum, 9 runs (3 to 29 atoms): 11 to 1,215 s each on 4 vCPUs (AMD EPYC, Intel Xeon).", "vibrations by B3LYP-D4 in C-PCM water, in PySCF, 6 runs (22 to 32 atoms): 413 to 2,005 s each on 16 vCPUs (AMD EPYC, Intel Xeon).", "a search of outer waters by a learned potential (OrbMol-v2, with a cheap continuum), 9 runs (43 to 68 atoms): 577 to 1,968 s each on 32 vCPUs (AMD EPYC).", "relaxation with outer waters by B3LYP-D4 in C-PCM water, in PySCF, 8 runs (43 to 64 atoms): 378 to 1,063 s each on 16 vCPUs (AMD EPYC, Intel Xeon).", "def2-TZVPD single points in PySCF, in three functionals in SMD water, 4 runs (62 to 68 atoms): 872 to 1,763 s each on 32 vCPUs (AMD EPYC, Intel Xeon).", "def2-TZVPD single points in PySCF, in three functionals in SMD water, 2 runs (58 atoms): 1,025 to 1,082 s each on 16 vCPUs (AMD EPYC).", "vibrations with outer waters by B3LYP-D4 in C-PCM water, in PySCF, 13 runs (43 to 68 atoms): 1,061 to 4,071 s each on 32 vCPUs (AMD EPYC, Intel Xeon).", "def2-TZVPD single points in PySCF, in three functionals in SMD water, 3 runs (43 atoms): 897 to 1,159 s each on 8 vCPUs (AMD EPYC).", "relaxation of the likeliest forms by B3LYP-D4 in C-PCM water, in PySCF (32 atoms): 1,313 s on 16 vCPUs (AMD EPYC).", "def2-TZVPD single points in PySCF, in four functionals in SMD water, and in ωB97M-V also in C-PCM and a vacuum (32 atoms): 819 s on 8 vCPUs (Intel Xeon).", "relaxation with outer waters by B3LYP-D4 in C-PCM water, in PySCF (68 atoms): 882 s on 32 vCPUs (AMD EPYC)."]}